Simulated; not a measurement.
{"material": "amorphous SiO₂/largely crystalline HfO₂ with an oxide layer of 75% Y and 25% Mo", "family": "dipole layers between amorphous silica and largely crystalline hafnia", "design": {"dopant": "Y", "codopant": "Mo", "share": 25}, "added_cations_1e14_per_cm2": {"Mo": 1.81, "Y": 5.44}, "method": "Learned potentials made this structure. NEP89 quenched the two films, and PET-MAD relaxed them, and then, with every mass set to 25 u, melted the middle of the stack at 5000 K, held it at 3200 K for 4.5 ps, cooled it to 1400 K in 9 ps and then to 100 K, and relaxed it. r²SCAN at 500 eV (PAW, Γ point, dipole correction) then relaxed it for up to 12 steps, towards 0.12 eV/Å. Atoms tagged 0 stayed where the potentials put them, and those tagged 2 moved as one body. The undoped stacks' and crystalline oxides' values were calculated beforehand in the DFT code, with the same PAW files. A threshold shift is the vacuum step of a blank, which is the same stack with a layer of HfO₂, less this stack's.", "check_against_measurements": "This method missed its check: for six elements, differences between mean shifts were 0.32 V off, where 0.25 was allowed and predicting no change gives 0.44. That supports a large change's direction, and not its size. The other quantities are unchecked. No measured shift was compared for Mo. Measured with Y alone, in other stacks: −0.14 V for 0.1 nm of its oxide, and −0.22 V for 0.7 nm (Zheng et al., IEEE Transactions on Electron Devices, 2022).", "limits": "There is no silicon channel, gate metal or fixed charge, and the layer was put at the interface by hand. The potentials have no explicit long-range electrostatics. PET-MAD's energies favour large dipoles more than r²SCAN's do, so it probably exaggerates differences between layers. The slab's free faces can set its gap. The melt's height is fixed by an assumed volume for each oxide, which the added thickness mostly repeats.", "note": "This is one small glass. Its step scatters from glass to glass by 0.6 to 1.2 V, depending on the layer, so only the mean of many is a prediction. A state's shares are as the DFT code divides it among the atoms, and another division would give other shares.", "zero_of_the_shifts": "The blank only adds HfO₂ to HfO₂, which should shift nothing, yet its vacuum step lies 0.26 ± 0.05 V from that of the stack with no layer, for an unknown cause. So the zero of these shifts is unsure by about that much, and those from the blank were mostly more negative than the measured ones.", "threshold_shift_of_all_cells_V": {"mean": -0.419, "standard_error": 0.08, "cells": 128, "mean_from_the_stack_with_no_layer": -0.154}, "r2SCAN": {"vacuum_step_hafnia_less_silica_eV": -0.62, "slab_gap_eV": 2.146, "highest_filled_state_shares": {"O": 0.94, "Si": 0.0, "Hf": 0.01, "Y": 0.04, "Mo": 0.0}, "lowest_empty_state_shares": {"O": 0.4, "Si": 0.0, "Hf": 0.05, "Y": 0.0, "Mo": 0.55}, "threshold_shift_V": -0.67, "largest_force_left_eV_per_angstrom": 1.052, "dopants": {"Mo": {"effective_coordination_number": 3.86, "oxygen_bond_angstrom": 1.773, "share_of_its_oxygens_on_Si": 0.0, "share_of_its_oxygens_on_Hf": 0.75}, "Y": {"effective_coordination_number": 4.89, "oxygen_bond_angstrom": 2.246, "share_of_its_oxygens_on_Si": 0.17, "share_of_its_oxygens_on_Hf": 0.72}}, "Si_O_Si_bridges": 46, "oxygens_on_one_Si": 4, "O_O_bonds": 0}, "structure_from_the_learned_potentials": {"cell_angstrom": [10.5, 10.5, 30.0], "elements": "O Si O Si O O O Si Si Si Si O O O O O O O Si O O O O O O O O Si Si O O O Si Si Si Si O O O O O Si O Si Si O O Si O O O Si Si Si O O Si O O O O O O O O O O Si Si O O Si O O O Hf Hf O O O O Hf Hf O O Hf O O O Hf Hf O Hf O O O O O O Hf Hf Hf O Hf Hf O O O O O O O O O Hf Hf Hf O O O O Hf Hf O O O Hf O O Hf O Hf Hf O Hf O O O O Hf O O O O O O O Y O Y O Y O O O Y Mo O Y Mo O O O O O O Y", "tags": "00011100100010000111001100100010110000110000111000011111110011111011111012211122112222122111112111222211121111111112222122222211112121212212222211111111111111111111111", "positions_angstrom": [[5.39, 8.342, 6.028], [2.246, 3.444, 6.112], [2.34, 6.485, 8.096], [1.812, 7.925, 12.233], [9.103, 5.176, 10.913], [5.39, 9.74, 12.728], [1.194, 2.421, 5.394], [0.856, 8.887, 6.611], [7.74, 4.513, 10.294], [4.861, 2.137, 6.727], [2.404, 6.354, 6.467], [0.125, 1.775, 7.72], [9.559, 9.858, 10.747], [1.341, 10.381, 6.173], [5.27, 7.155, 8.344], [6.27, 3.005, 6.739], [5.158, 4.375, 8.587], [3.213, 3.836, 10.057], [2.077, 1.597, 11.424], [5.642, 7.107, 12.7], [3.773, 2.955, 5.82], [7.704, 4.504, 8.622], [4.749, 2.989, 15.836], [4.037, 5.17, 12.088], [3.962, 6.274, 6.098], [1.108, 8.76, 8.208], [2.076, 7.829, 10.598], [6.443, 4.4, 7.591], [5.823, 9.786, 6.642], [7.312, 9.922, 6.053], [7.277, 0.555, 10.403], [1.628, 7.661, 5.872], [5.623, 5.528, 12.344], [6.66, 1.834, 11.145], [0.986, 2.712, 8.7], [5.941, 8.342, 9.199], [6.418, 5.698, 6.599], [5.719, 9.681, 8.271], [0.824, 9.16, 12.604], [1.293, 6.757, 13.189], [4.353, 1.982, 8.278], [0.433, 1.247, 6.216], [5.031, 0.62, 6.168], [8.786, 10.09, 6.606], [10.201, 10.294, 12.211], [4.991, 8.386, 10.516], [3.309, 8.343, 12.722], [1.553, 7.498, 9.11], [9.752, 8.802, 6.343], [9.444, 0.815, 5.754], [1.853, 4.984, 5.777], [2.777, 4.351, 11.52], [0.105, 5.232, 10.25], [4.828, 8.372, 12.125], [9.127, 0.079, 13.333], [0.686, 1.084, 12.022], [4.594, 0.652, 12.805], [5.492, 2.583, 10.385], [0.121, 3.906, 9.347], [8.699, 10.322, 8.221], [7.5, 8.478, 9.665], [6.484, 5.296, 10.952], [6.307, 4.764, 13.578], [0.195, 6.614, 9.446], [1.695, 1.819, 9.856], [2.088, 3.343, 7.711], [1.362, 5.102, 11.269], [8.291, 9.933, 9.748], [4.464, 3.168, 9.335], [7.818, 3.044, 11.169], [3.488, 0.777, 11.54], [5.295, 6.881, 6.742], [5.945, 2.245, 18.681], [7.884, 0.584, 24.601], [7.556, 9.334, 22.788], [4.692, 2.51, 20.222], [7.579, 0.885, 19.348], [0.934, 4.083, 20.944], [10.325, 0.589, 24.55], [5.027, 9.34, 22.592], [1.179, 3.872, 16.396], [0.58, 7.87, 17.392], [1.194, 4.084, 23.077], [2.633, 4.082, 24.603], [5.074, 7.588, 24.55], [9.03, 5.834, 24.177], [7.009, 4.328, 16.687], [7.884, 4.084, 24.606], [2.307, 2.334, 22.789], [10.426, 2.406, 20.397], [3.7, 6.017, 19.343], [8.023, 1.121, 17.397], [1.748, 3.948, 18.252], [3.587, 5.067, 17.604], [2.634, 0.583, 24.603], [8.551, 2.41, 20.089], [6.187, 9.579, 18.678], [0.912, 0.611, 20.866], [7.556, 2.335, 22.79], [3.778, 5.833, 24.178], [3.779, 9.332, 24.177], [6.444, 4.085, 23.078], [6.404, 4.11, 20.948], [0.054, 5.908, 20.246], [6.496, 2.384, 16.621], [2.306, 9.334, 22.788], [5.362, 7.836, 16.355], [2.028, 7.458, 15.98], [6.431, 7.565, 20.971], [1.703, 5.962, 18.997], [0.166, 9.369, 16.244], [10.244, 4.35, 18.744], [0.768, 1.994, 18.583], [3.814, 0.45, 20.122], [2.296, 0.644, 18.711], [1.193, 0.584, 23.078], [9.03, 2.334, 24.178], [10.325, 4.089, 24.547], [10.279, 2.341, 22.593], [2.896, 0.382, 16.902], [7.885, 7.584, 24.602], [1.194, 7.584, 23.075], [9.029, 9.334, 24.177], [2.634, 7.582, 24.601], [10.278, 9.343, 22.591], [10.277, 5.843, 22.592], [5.048, 9.393, 20.44], [3.165, 2.561, 18.881], [1.338, 9.341, 18.799], [0.049, 9.207, 20.363], [2.306, 5.832, 22.788], [1.214, 5.815, 14.973], [6.443, 7.584, 23.077], [6.242, 0.64, 20.935], [6.443, 0.583, 23.076], [8.45, 5.711, 20.106], [7.556, 5.833, 22.791], [10.325, 7.589, 24.548], [10.247, 6.289, 16.489], [3.779, 2.333, 24.179], [5.029, 2.34, 22.594], [5.074, 4.088, 24.55], [5.075, 0.585, 24.549], [5.027, 5.842, 22.593], [8.117, 2.448, 15.181], [0.997, 7.524, 21.065], [2.95, 4.831, 14.726], [9.362, 0.464, 15.503], [7.925, 9.009, 16.286], [9.303, 4.374, 16.695], [5.944, 1.626, 12.594], [2.645, 2.588, 15.074], [3.679, 0.819, 14.094], [3.929, 4.415, 20.41], [9.914, 4.698, 14.447], [8.298, 3.728, 13.534], [6.298, 9.253, 16.817], [9.953, 7.556, 19.102], [2.129, 9.832, 15.214], [6.762, 5.813, 20.422], [8.856, 10.029, 19.925], [2.415, 2.974, 12.337], [5.785, 0.239, 16.026], [5.9, 5.939, 18.921], [0.94, 1.141, 15.004], [3.925, 7.94, 19.821], [4.905, 5.155, 15.873]]}, "structure_after_r2SCAN": {"cell_angstrom": [10.5, 10.5, 30.0], "elements": "O Si O Si O O O Si Si Si Si O O O O O O O Si O O O O O O O O Si Si O O O Si Si Si Si O O O O O Si O Si Si O O Si O O O Si Si Si O O Si O O O O O O O O O O Si Si O O Si O O O Hf Hf O O O O Hf Hf O O Hf O O O Hf Hf O Hf O O O O O O Hf Hf Hf O Hf Hf O O O O O O O O O Hf Hf Hf O O O O Hf Hf O O O Hf O O Hf O Hf Hf O Hf O O O O Hf O O O O O O O Y O Y O Y O O O Y Mo O Y Mo O O O O O O Y", "tags": "00011100100010000111001100100010110000110000111000011111110011111011111012211122112222122111112111222211121111111112222122222211112121212212222211111111111111111111111", "positions_angstrom": [[5.39, 8.342, 6.028], [2.246, 3.444, 6.112], [2.34, 6.485, 8.096], [1.932, 7.855, 12.207], [9.122, 5.258, 10.883], [5.491, 9.791, 12.637], [1.194, 2.421, 5.394], [0.856, 8.887, 6.611], [7.781, 4.516, 10.304], [4.861, 2.137, 6.727], [2.404, 6.354, 6.467], [0.125, 1.775, 7.72], [9.708, 9.712, 10.637], [1.341, 10.381, 6.173], [5.27, 7.155, 8.344], [6.27, 3.005, 6.739], [5.158, 4.375, 8.587], [3.333, 3.676, 10.135], [2.123, 1.602, 11.4], [5.707, 7.155, 12.639], [3.773, 2.955, 5.82], [7.704, 4.504, 8.622], [5.036, 3.035, 15.772], [4.025, 5.266, 11.983], [3.962, 6.274, 6.098], [1.108, 8.76, 8.208], [2.161, 7.781, 10.57], [6.443, 4.4, 7.591], [5.823, 9.786, 6.642], [7.312, 9.922, 6.053], [7.485, 0.556, 10.493], [1.628, 7.661, 5.872], [5.607, 5.584, 12.252], [6.85, 1.862, 11.168], [0.986, 2.712, 8.7], [5.941, 8.342, 9.199], [6.418, 5.698, 6.599], [5.719, 9.681, 8.271], [0.875, 9.002, 12.584], [1.506, 6.624, 13.125], [4.353, 1.982, 8.278], [0.433, 1.247, 6.216], [5.031, 0.62, 6.168], [8.786, 10.09, 6.606], [10.305, 10.143, 12.12], [4.969, 8.41, 10.482], [3.386, 8.401, 12.713], [1.553, 7.498, 9.11], [9.752, 8.802, 6.343], [9.444, 0.815, 5.754], [1.853, 4.984, 5.777], [2.798, 4.333, 11.507], [0.114, 5.248, 10.218], [4.889, 8.424, 12.089], [9.213, -0.116, 13.214], [0.811, 0.92, 11.988], [4.684, 0.7, 12.697], [5.808, 2.55, 10.185], [0.121, 3.906, 9.347], [8.699, 10.322, 8.221], [7.497, 8.478, 9.672], [6.499, 5.308, 10.903], [6.223, 4.823, 13.516], [0.19, 6.638, 9.424], [1.67, 1.819, 9.851], [2.088, 3.343, 7.711], [1.418, 5.094, 11.159], [8.369, 9.888, 9.753], [4.586, 3.118, 9.356], [7.946, 3.114, 11.263], [3.578, 0.844, 11.448], [5.295, 6.881, 6.742], [6.454, 2.456, 18.455], [8.503, 0.778, 24.405], [8.175, 9.528, 22.592], [5.262, 2.74, 20.012], [8.142, 1.18, 19.108], [1.566, 4.25, 20.763], [10.944, 0.783, 24.354], [5.646, 9.534, 22.395], [1.576, 4.029, 16.426], [0.981, 7.949, 17.315], [1.813, 4.278, 22.88], [3.252, 4.277, 24.407], [5.694, 7.782, 24.354], [9.649, 6.028, 23.98], [7.566, 4.326, 15.995], [8.503, 4.278, 24.409], [2.926, 2.528, 22.592], [10.931, 2.608, 20.237], [4.244, 6.309, 19.059], [8.56, 1.447, 17.149], [2.311, 4.169, 18.247], [4.022, 5.257, 17.402], [3.253, 0.777, 24.406], [9.054, 2.722, 19.854], [6.807, 9.75, 18.516], [1.569, 0.811, 20.684], [8.175, 2.529, 22.593], [4.398, 6.027, 23.981], [4.398, 9.526, 23.98], [7.063, 4.279, 22.882], [6.906, 4.272, 20.749], [0.587, 6.118, 20.164], [6.85, 2.392, 16.29], [2.925, 9.528, 22.592], [5.63, 7.931, 16.309], [2.351, 7.514, 15.831], [6.998, 7.764, 20.771], [2.198, 6.231, 18.834], [0.441, 9.396, 16.158], [10.78, 4.527, 18.767], [1.304, 2.206, 18.476], [4.426, 0.652, 19.897], [2.802, 0.84, 18.585], [1.812, 0.778, 22.881], [9.649, 2.528, 23.982], [10.944, 4.283, 24.351], [10.898, 2.535, 22.396], [3.148, 0.715, 16.67], [8.504, 7.778, 24.406], [1.813, 7.778, 22.878], [9.648, 9.528, 23.981], [3.253, 7.776, 24.404], [10.897, 9.537, 22.395], [10.897, 6.037, 22.395], [5.653, 9.616, 20.272], [3.705, 2.743, 18.745], [1.865, 9.509, 18.598], [0.638, 9.434, 20.201], [2.925, 6.027, 22.592], [1.505, 5.81, 14.941], [7.063, 7.778, 22.88], [6.871, 0.838, 20.728], [7.062, 0.777, 22.88], [8.955, 5.87, 19.959], [8.176, 6.027, 22.594], [10.944, 7.783, 24.351], [10.586, 6.359, 16.503], [4.398, 2.527, 23.982], [5.648, 2.534, 22.398], [5.693, 4.282, 24.353], [5.694, 0.78, 24.352], [5.647, 6.037, 22.397], [8.093, 2.099, 14.688], [1.621, 7.734, 20.882], [3.214, 4.804, 14.6], [9.59, 0.449, 15.282], [8.194, 9.071, 16.045], [9.788, 4.413, 16.81], [5.964, 1.711, 12.517], [2.872, 2.551, 15.159], [3.822, 0.854, 14.012], [4.46, 4.706, 20.114], [10.188, 4.622, 14.558], [8.274, 3.941, 13.814], [6.622, 9.321, 16.698], [10.397, 7.78, 19.083], [2.348, 9.891, 15.111], [7.259, 5.995, 20.24], [9.574, 10.48, 19.669], [2.385, 2.978, 12.338], [6.062, 0.33, 15.981], [6.461, 6.116, 18.695], [1.126, 1.172, 14.858], [4.522, 8.215, 19.555], [5.17, 5.166, 15.548]]}, "run_times": ["melt and quench of 2 cells with the learned potential PET-MAD, 64 runs (167 atoms): 3,238 to 5,527 s each on 4 vCPUs (AMD EPYC, Intel Xeon).", "r²SCAN relaxation, 128 runs (167 atoms): 131 to 953 s each on 16 vCPUs (AMD EPYC, Intel Xeon).", "HSE06 single point, 4 runs (167 atoms): 482 to 805 s each on 16 vCPUs (AMD EPYC, Intel Xeon)."]}